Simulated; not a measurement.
{"formula": "Tl2HfI5Br", "space_group": "I4mm", "property": "one free layer's structure and bands, and the energy to peel it off the crystal", "method": {"name": "r²SCAN+rVV10", "program": "dft", "known_error": "In our tests its exfoliation energies lay within the wide scatter of measurements for three crystals and 35% under the one measurement for a fourth, the gaps of 11 monolayers were on average a fifth narrower than tunnelling spectra give on a substrate (which itself narrows them), and the ionisation energies of three dichalcogenides were within 0.15 eV of the usual values on a substrate, so that with the narrow gaps their affinities came out 0.4 to 0.6 eV too large, while wide-gap BN's ionisation energy was 1.5 eV too small."}, "notes": ["A layer's two faces differ, and the crystal's layers all point one way, so the free layer's energy includes that of the field across it, which the crystal lacks.", "The layer is polar, so its ionisation energies and affinities are for its lower face and then its upper one, by the heights in its structure.", "The shortest contact between the crystal's layers is I–I.", "The layer was relaxed with about 14 Å of vacuum between its images, keeping its symmetry, and wasn't tested for distortions or unstable vibrations. Its cell is converged to about 0.3% by its stress, with any steps made between relaxations in fixed cells.", "The space group and the ground state are the bulk crystal's, as are the sizes of the errors in the later notes, though their warnings about the method hold for the layer too.", "The remaining notes are on the crystal's structure and ground state.", "The gap of a halide in r²SCAN+rVV10 is typically 25 to 35% too narrow, by our tests.", "With spin–orbit coupling a gap in r²SCAN+rVV10 is usually too narrow, so it needn't be nearer the real one than the gap without."], "caution": "Some of these results are doubtful; see the notes after them.", "values": {"exfoliation_energy_meV_per_Å2": 18.8, "exfoliation_energy_meV_per_atom": 134, "exfoliation_energy_without_relaxing_the_layer_meV_per_Å2": 25.3, "layer_band_gap_eV": 2.5, "layer_gap_is_direct": true, "layer_valence_top_at": "Γ", "layer_conduction_bottom_at": "Γ", "layer_ionisation_energy_eV": [5.73, 6.87], "layer_electron_affinity_eV": [3.23, 4.37], "layer_step_in_vacuum_level_eV": 1.14, "layer_magnetic_order": "none", "layer_thickness_between_outermost_nuclei_Å": 5.4, "layer_strain_when_freed_percent": 0.9, "layer_spacing_in_the_crystal_Å": 5.43, "shortest_contact_between_layers_Å": 3.91}, "structure": {"free_layer": {"layer_group_in_its_standard_setting": "p4mm", "cell": {"a": 8.096, "b": 8.096, "gamma": 90.0}, "columns": ["element", "x", "y", "height_Å"], "atoms": [["Tl", 0.0, 0.5, -1.714], ["Tl", 0.5, 0.0, -1.714], ["Hf", 0.0, 0.0, 0.223], ["I", 0.0, 0.0, -2.698], ["I", 0.2504, 0.2504, 0.117], ["I", 0.2504, 0.7496, 0.117], ["I", 0.7496, 0.2504, 0.117], ["I", 0.7496, 0.7496, 0.117], ["Br", 0.0, 0.0, 2.698]], "relaxed_in": "r²SCAN+rVV10"}, "bulk_crystal": {"cell": {"a": 8.025, "c": 10.86}, "sites": [["Tl", "4b", 0, 0.5, 0], ["Hf", "2a", 0, 0, 0.2154], ["I", "2a", 0, 0, 0.9564], ["I", "8c", 0.2502, 0.2502, 0.2078], ["Br", "2a", 0, 0, 0.4513]], "relaxed_in": "r²SCAN+rVV10", "starting_structure": "a calculated one from the Alexandria database"}}, "ground_state": {"method": "r²SCAN+rVV10", "program": "dft", "energy_above_hull_meV_per_atom": 44, "magnetic_order": "none"}, "notes_on_the_results": {"notes": ["Where the edges lie is less sure than the gap, since other valleys may come close.", "The layer's gap in HSE06 isn't given, since that is set up only for a layer with a gap of its own whose two faces' vacuum levels differ by under 0.5 eV.", "In the DFT code's r²SCAN+rVV10, with no dipole correction, the layer's gap is 2.37 eV with spin–orbit coupling and 2.50 eV without. Without the dipole correction, the field of the layer's images can move both these results, so neither can be set against the 2.50 eV that it has with that correction.", "The gap with spin–orbit coupling isn't given as a value, since its run lacks a dipole correction.", "The layer's values leave out spin–orbit coupling, which can narrow a gap by up to about 1 eV, and move its edges, where they have Tl, Hf or I states.", "The remaining notes are on the crystal's structure and ground state.", "The crystal's relaxation moved far from the starting structure."]}, "run_times": {"this_property": ["r²SCAN+rVV10 single point, 5 runs (9 atoms): from 17 s to 39 s (both of those: 45 k-points) on 4 vCPUs (Intel Xeon), summing to 2.0 min.", "r²SCAN+rVV10 relaxation in a fixed cell, 3 runs (9 atoms, 9 k-points, cell with vacuum): from 33 s to 49 s (both of those: 4 steps) on 4 vCPUs (Intel Xeon), summing to 2.0 min.", "r²SCAN+rVV10 single point with band energies, 4 runs (9 atoms, cell with vacuum): from 24 s (8 k-points, bands at 21 k-points) to 37 s (8 k-points, bands at 46 k-points) on 16 vCPUs (Intel Xeon), summing to 2.1 min.", "r²SCAN+rVV10+SOC single point with band energies, 2 runs (9 atoms, 9 k-points, cell with vacuum): 36 s (bands at 10 k-points) and 38 s (with a search for the band edges over many further k-points) on 16 vCPUs (Intel Xeon).", "Together these used 70 vCPU-minutes."]}}